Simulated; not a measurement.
{"formula": "CuNi2(PO4)2", "space_group": "P2_1/c", "property": "electronic permittivity and Born charges", "method": {"name": "HSE06 perturbation theory, with the ions held, on the structure from r²SCAN+U (U = 2.4 eV on Ni), in its magnetic order", "program": "dft", "known_error": "In our tests of HSE06 on 15 magnetic insulators, beside four in which it gave no value or didn't finish, the electronic permittivity was typically 6% from the measured one, and no crystal's mean error was much over 10%, except in two compounds of Eu, whose values were 20 and 51% too high."}, "notes": ["The indices and the reflectance, at normal incidence, hold well below the gap and above the vibrations, and the polarisability is by Clausius and Mossotti's relation. A single permittivity is a mean over directions, and the single index and the reflectance follow from the mean electronic permittivity. The principal indices are listed lowest first, and the birefringence is their spread.", "Tensors have x along a and y in the plane of a and b, and a Born tensor is that of the atom at its site's listed position, with a row for each direction of the field. An element's sites are numbered in the structure's order.", "The structure's stability wasn't tested in HSE06.", "The remaining notes are on the crystal's structure and ground state.", "r²SCAN+U can choose the wrong magnetic order, or give one to a crystal that really has none."], "caution": "The crystal's structure or ground state is in some doubt; see the notes after the results.", "values": {"electronic_permittivity": 3.2, "refractive_index": 1.79, "principal_refractive_indices": [1.744, 1.809, 1.815], "birefringence": 0.072, "reflectance_below_the_gap": 0.08, "electronic_polarisability_Å3_per_formula_unit": 14.3, "electronic_permittivity_tensor": [[3.25, 0, 0.07], [0, 3.3, 0], [0.07, 0, 3.06]], "born_charges_e": [{"site": "Cu", "mean": 2.14, "tensor": [[2.44, 0.1, 0.26], [0.02, 2.49, -0.02], [0.1, 0.15, 1.49]]}, {"site": "Ni", "mean": 2.23, "tensor": [[2.01, 0.26, 0.08], [0.16, 2.28, -0.05], [0.07, -0.12, 2.41]]}, {"site": "P", "mean": 3.63, "tensor": [[3.72, -0.15, -0.3], [0.03, 3.5, 0.02], [0.11, -0.03, 3.68]]}, {"site": "O1", "mean": -1.76, "tensor": [[-1.01, 0, -0.06], [0, -1.89, -0.39], [-0.1, -0.53, -2.38]]}, {"site": "O2", "mean": -1.7, "tensor": [[-1.89, -0.45, 0.02], [-0.45, -2.04, -0.17], [-0.03, -0.28, -1.17]]}, {"site": "O3", "mean": -1.71, "tensor": [[-2.37, -0.1, -0.22], [-0.04, -1.68, -0.2], [-0.33, -0.26, -1.09]]}, {"site": "O4", "mean": -1.76, "tensor": [[-1.69, -0.41, 0.35], [-0.37, -1.41, 0.24], [0.23, 0.34, -2.19]]}]}, "structure": {"cell": {"a": 4.67, "b": 9.453, "c": 7.89, "beta": 125.63}, "sites": [["Cu", "2a", 0, 0, 0], ["Ni", "4e", 0.1763, 0.1247, 0.649], ["P", "4e", 0.3414, 0.6776, 0.3503], ["O", "4e", 0.0826, 0.584, 0.1598], ["O", "4e", 0.2195, 0.6699, 0.8258], ["O", "4e", 0.2963, 0.1748, 0.1163], ["O", "4e", 0.3874, 0.6121, 0.5458]], "relaxed_in": "r²SCAN+U (U = 2.4 eV on Ni)", "starting_structure": "a calculated one from the Materials Project"}, "ground_state": {"method": "r²SCAN+U", "program": "dft", "energy_above_hull_meV_per_atom": 0, "magnetic_order": "ferrimagnetic"}, "notes_on_the_results": {"notes": ["The remaining notes are on the crystal's structure and ground state.", "The crystal has moments on Cu, which has no U, and in our tests on such compounds the gap in r²SCAN+U was typically a third of HSE06's."]}, "run_times": {"this_property": ["HSE06 single point (26 atoms, 16 k-points, spin-polarised): 58 s on 16 vCPUs (AMD EPYC).", "HSE06 DFPT permittivity and Born charges with their ground state (26 atoms, 16 k-points, spin-polarised): 20 min on 32 vCPUs (AMD EPYC).", "Together these used 11 vCPU-hours."]}}